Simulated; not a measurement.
{"formula": "Mg4Zn3", "space_group": "P6_3/m", "property": "Bader charges", "method": {"name": "r²SCAN, with Bader's analysis of the density", "program": "our DFT code", "known_error": "In our tests on over 100 crystals, our DFT code's and VASP's mean charges of an element differed by 0.01 e in the median, and by about 0.3 e at most, in perchlorates, where our DFT code's match a calculation with all the electrons."}, "notes": ["Sites are numbered by element in the order of the structure's list, and are given only where an element's atoms differ by 0.05 e or more.", "A Bader charge is not an oxidation state: in a salt it's usually smaller, and in an alloy it also counts how the atoms share the space.", "Our own script averages the atoms' charges, and gives any maximum of the density on a bond between two like atoms of a non-metal or metalloid to those atoms.", "Electrons between the atoms, as in an electride, count as an atom's unless the density has a maximum there."], "caution": "The crystal's structure or ground state is in some doubt; see the notes after the results.", "structure": {"cell": {"a": 7.977, "c": 4.604}, "sites": [["Mg", "2c", "1/3", "2/3", 0.25], ["Mg", "6h", 0.0162, 0.2413, 0.25], ["Zn", "6h", 0.4768, 0.3902, 0.25]], "relaxed_in": "r²SCAN", "starting_structure": "a calculated one from the Open Quantum Materials Database"}, "values": {"mean_charges_e": {"Mg": 1.38, "Zn": -1.84}, "charges_of_unlike_sites_e": {"Mg1": 1.52, "Mg2": 1.34}, "mean_basin_volumes_Å3": {"Mg": 7.9, "Zn": 31.7}}, "ground_state": {"method": "r²SCAN", "program": "our DFT code", "energy_above_hull_meV_per_atom": 68, "magnetic_order": "none"}, "notes_on_the_results": {"notes": ["The remaining notes are on the crystal's structure and ground state.", "Another structure of this formula, one from Alexandria in space group P6/mmm, lies 34 meV per atom below the crystal."]}, "run_times": {"this_property": ["Our DFT code, r²SCAN single point with Bader charges (14 atoms, 539 k-points): 6 s on 16 vCPUs (AMD EPYC)."]}}